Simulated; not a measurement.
{"formula": "Pd3Cu3B", "space_group": "Fd-3m", "property": "orbital make-up of the electronic states", "method": {"name": "r²SCAN, with Löwdin's projections of the states", "program": "our DFT code", "known_error": "In our tests on 61 crystals, our DFT code and VASP agreed within 0.05 eV on a centre and 1 point on a share nine times in ten, but another choice of orbitals often changes a share by 10 to 60% of itself, and typically moves a centre by 0.1 eV, or by 0.3 for an early metal's d and 0.7 for a metal's p."}, "notes": ["Our DFT code projects the states on free atoms' orbitals, made orthogonal by Löwdin's method, and our own script averages over energy, so counts and shares are approximate.", "A shell's centre is the mean energy of the middle 80% of its filled states, over all its element's atoms, and its marks are the means around their 10% and 90% points. Its count includes its share of the bonds, so a formally empty shell has one too.", "Energies are from the Fermi level, and states are counted down to −12 eV, or −17 for B 2p. A shell may have gaps between its marks, so its centre is a mean and needn't be a level. Weight in a distant band can pull a mark far out, and the centre too.", "Densities of states are of both spins, and are converged to about 5%, except beside narrow peaks and in dips. Those at the Fermi level are averaged over about 0.1 eV, so beside a steep edge they take in its tail."], "caution": "Some of these results are doubtful; see the notes after them.", "values": {"filled_shells": {"Pd 4d": {"electrons_per_atom": 9.3, "centre_eV": -3.57, "lower_mark_eV": -5.8, "upper_mark_eV": -1.6}, "Cu 3d": {"electrons_per_atom": 9.8, "centre_eV": -2.7, "lower_mark_eV": -4.4, "upper_mark_eV": -1.5}, "B 2p": {"electrons_per_atom": 2.3, "centre_eV": -4.84, "lower_mark_eV": -6.6, "upper_mark_eV": -1.2}}, "states_at_the_fermi_level_per_eV_per_atom": 0.25, "mean_states_per_eV_per_atom_in_ranges_from_the_fermi_level": {"−1.5 to 0 eV": 0.61, "−0.3 to 0 eV": 0.24, "0 to 0.3 eV": 0.31, "0 to 1.5 eV": 0.31}, "shares_at_the_fermi_level_percent": {"Pd 4d": 27, "Cu 3d": 16, "B 2p": 15, "the rest": 42}, "states_at_the_fermi_level_per_eV_per_atom_of_its_element": {"Pd 4d": 0.16, "Cu 3d": 0.093, "B 2p": 0.27}}, "structure": {"origin_choice": 2, "cell": {"a": 11.136}, "sites": [["Pd", "48f", 0.4279, 0.125, 0.125], ["Cu", "16c", 0, 0, 0], ["Cu", "32e", 0.2068, 0.2068, 0.2068], ["B", "16d", 0.5, 0.5, 0.5]], "relaxed_in": "r²SCAN", "starting_structure": "a measured one from the Crystallography Open Database"}, "ground_state": {"method": "r²SCAN", "program": "our DFT code", "energy_above_hull_meV_per_atom": 0, "magnetic_order": "none"}, "notes_on_the_results": {"notes": ["Within 1.5 eV of the Fermi level the density of states, per eV and atom and averaged over about 0.1 eV, is highest (3.23) at the lower end of that range. Within 1.5 eV of the Fermi level it is lowest (0.19) at −0.45 eV.", "The rest of the states lies in shells that aren't named, such as most elements' outer s, or in no orbital, as between the atoms. At the Fermi level it is so large that the named shells are a poor description. Most metals' empty p shells aren't projected on, so their neighbours' counts and shares take in part of that weight."]}, "run_times": {"this_property": ["Our DFT code, r²SCAN single point with density of states (28 atoms, 6×6×6 k-mesh, 10×10×10 k-mesh for the density of states): 39 s on 16 vCPUs (AMD EPYC)."]}}